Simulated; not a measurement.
{"formula": "BaAg2BiS4", "space_group": "I-42m", "property": "orbital make-up of the electronic states", "method": {"name": "r²SCAN+rVV10, with Löwdin's projections of the states", "program": "our DFT code", "known_error": "In our tests on 61 crystals, our DFT code and VASP agreed within 0.05 eV on a centre and 1 point on a share nine times in ten, but another choice of orbitals often changes a share by 10 to 60% of itself, and typically moves a centre by 0.1 eV, or by 0.3 for an early metal's d and 0.7 for a metal's p."}, "notes": ["Our DFT code projects the states on free atoms' orbitals, made orthogonal by Löwdin's method, and our own script averages over energy, so counts and shares are approximate.", "A shell's centre is the mean energy of the middle 80% of its filled states, over all its element's atoms, and its marks are the means around their 10% and 90% points. Its count includes its share of the bonds, so a formally empty shell has one too.", "Energies are from the Fermi level, and states are counted down to −12 eV, or −17 for Ba 5p, Bi 6s, Bi 6p and S 3p. A shell may have gaps between its marks, so its centre is a mean and needn't be a level. Weight in a distant band can pull a mark far out, and the centre too.", "Densities of states are of both spins, and are converged to about 5%, except beside narrow peaks and in dips. Those at the Fermi level are averaged over about 0.1 eV, so beside a steep edge they take in its tail.", "The rest of the states lies in shells that aren't named, such as most elements' outer s, or in no orbital, as between the atoms. Most metals' empty p shells aren't projected on, so their neighbours' counts and shares take in part of that weight.", "The empty d shell of Ba is projected on for the shares, and not for the counts.", "The d shell of Ba is wide enough to take in part of the neighbours' states, so its weight at the Fermi level can be too high.", "These states are calculated without spin–orbit coupling, which would split Ba 5p and Bi 6p."], "structure": {"cell": {"a": 7.046, "c": 8.01}, "sites": [["Ag", "4d", 0, 0.5, 0.25], ["Ba", "2a", 0, 0, 0], ["Bi", "2b", 0, 0, 0.5], ["S", "8i", 0.2174, 0.2174, 0.2928]], "relaxed_in": "r²SCAN+rVV10", "starting_structure": "a calculated one from the Alexandria database"}, "values": {"filled_shells": {"Ag 4d": {"electrons_per_atom": 9.7, "centre_eV": -4.27, "lower_mark_eV": -5.4, "upper_mark_eV": -2.6}, "Ba 5p": {"electrons_per_atom": 6.0, "centre_eV": -12.55, "lower_mark_eV": -13.6, "upper_mark_eV": -11.9}, "Bi 6s": {"electrons_per_atom": 2.0, "centre_eV": -10.76, "lower_mark_eV": -14.1, "upper_mark_eV": -4.0}, "Bi 6p": {"electrons_per_atom": 2.2, "centre_eV": null, "lower_mark_eV": null, "upper_mark_eV": -2.3}, "S 3p": {"electrons_per_atom": 4.9, "centre_eV": -2.9, "lower_mark_eV": -5.4, "upper_mark_eV": -1.0}}, "states_at_the_fermi_level_per_eV_per_atom": 0.24, "mean_states_per_eV_per_atom_in_ranges_from_the_fermi_level": {"−1.5 to 0 eV": 0.41, "−0.3 to 0 eV": 0.18, "0 to 0.3 eV": 0.27, "0 to 1.5 eV": 0.085}, "shares_at_the_fermi_level_percent": {"S 3p": 66, "Ag 4d": 21, "Bi 6p": 2, "Ba 5d": 2, "Bi 6s": 2, "the rest": 7}, "states_at_the_fermi_level_per_eV_per_atom_of_its_element": {"Ag 4d": 0.2, "Ba 5d": 0.041, "Bi 6s": 0.038, "Bi 6p": 0.045, "S 3p": 0.32}}, "ground_state": {"method": "r²SCAN+rVV10", "program": "our DFT code", "energy_above_hull_meV_per_atom": 90, "magnetic_order": "none"}, "notes_on_the_results": {"notes": ["Part of Bi 6p lies far down, among the s bands, which pull its lower mark down to −11.9 eV, and can pull its centre too, which comes out at −4.57 eV, so neither is given as a value.", "Within 1.5 eV of the Fermi level the density of states, per eV and atom and averaged over about 0.1 eV, is highest (0.94) at −0.65 eV. It stays above half of that from −0.78 to −0.53 eV. Unaveraged, it is under 0.002, as in a gap or a very light band, from about +0.97 to +1.37 eV."]}, "run_times": {"this_property": ["Our DFT code, r²SCAN+rVV10 single point with density of states, 2 runs (8 atoms, 7×7×7 k-mesh, 13×13×13 k-mesh for the density of states): 28 to 38 s each on 16 vCPUs (AMD EPYC).", "Of these, the runs added for the analysis of the shells (methods run: r²SCAN+rVV10) used 10 vCPU-minutes.", "Of these, the runs added for the analysis of the Fermi level (methods run: r²SCAN+rVV10) used 7.5 vCPU-minutes.", "A calculation may also rest on runs that weren't added for it."]}}